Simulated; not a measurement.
{"formula": "NH6AsO4", "space_group": "I-42d", "property": "formation and cohesive energy", "units": {"formation energy": "eV per atom", "cohesive energy": "eV per atom"}, "notes": ["These energies are for 0 K, without zero-point motion, and without spin–orbit coupling unless their method names it.", "The starting structure is a calculated one from the Materials Project, with 24 atoms in the primitive cell.", "In the real crystal, the H of each of the shortest hydrogen bonds lies in one of two places at random. Here it lies midway between them.", "A method without structure_from relaxed the crystal itself. Its time sums all of its runs on this crystal, with any search of magnetic orders. A method with structure_from starts from that ground state, whose runs its time leaves out, and so does one with relaxed_again_from, which then relaxes the crystal by its own method. Runs on elements and free atoms, which many crystals share, are mostly left out too. Machines differ, so like runs' times can differ severalfold. K-points are counted before symmetry."], "calculated": {"the local density approximation": [{"method": "LDA", "program": "our DFT code", "notes": ["Its PAW files were made for PBE, and in tests two programs' LDA formation energies typically differed by 0.01 eV per atom, and by 0.02 in oxides."], "values": {"formation energy": -1.16}, "vCPU_hours": 0.081, "longest_run": "Our DFT code, LDA relaxation (24 atoms, 45 k-points, 11 steps): 24 s on 4 vCPUs (AMD EPYC)"}], "GGAs": [{"method": "BLYP", "program": "our DFT code", "values": {"formation energy": -0.801}, "vCPU_hours": 0.13, "longest_run": "Our DFT code, BLYP relaxation (24 atoms, 45 k-points, 17 steps): 46 s on 4 vCPUs (AMD EPYC)"}, {"method": "PBE", "program": "our DFT code", "values": {"formation energy": -0.89}, "vCPU_hours": 0.13, "longest_run": "Our DFT code, PBE relaxation (24 atoms, 45 k-points, 13 steps): 37 s on 4 vCPUs (AMD EPYC)"}, {"method": "PBEsol", "program": "our DFT code", "values": {"formation energy": -0.983}, "vCPU_hours": 0.093, "longest_run": "Our DFT code, PBEsol relaxation (24 atoms, 45 k-points, 13 steps): 29 s on 4 vCPUs (AMD EPYC)"}, {"method": "revPBE", "program": "our DFT code", "values": {"formation energy": -0.772}, "vCPU_hours": 0.15, "longest_run": "Our DFT code, revPBE relaxation (24 atoms, 45 k-points, 19 steps): 51 s on 4 vCPUs (AMD EPYC)"}, {"method": "RPBE", "program": "our DFT code", "values": {"formation energy": -0.77}, "vCPU_hours": 0.17, "longest_run": "Our DFT code, RPBE relaxation (24 atoms, 45 k-points, 19 steps): 82 s on 4 vCPUs (AMD EPYC)"}], "GGAs with dispersion forces": [{"method": "BEEF-vdW", "program": "VASP 6.6.1", "values": {"formation energy": -0.807}}, {"method": "optB86b-vdW", "program": "VASP 6.6.1", "values": {"formation energy": -0.92}}, {"method": "optB88-vdW", "program": "VASP 6.6.1", "values": {"formation energy": -0.909}}, {"method": "PBE+D3", "program": "our DFT code", "values": {"formation energy": -0.923}, "vCPU_hours": 0.11, "longest_run": "Our DFT code, PBE+D3 relaxation (24 atoms, 45 k-points, 9 steps): 26 s on 4 vCPUs (AMD EPYC)"}, {"method": "rev-vdW-DF2", "program": "VASP 6.6.1", "values": {"formation energy": -0.909}}, {"method": "revPBE+D3", "program": "our DFT code", "values": {"formation energy": -0.838}, "vCPU_hours": 0.093, "longest_run": "Our DFT code, revPBE+D3 relaxation (24 atoms, 45 k-points, 10 steps): 31 s on 4 vCPUs (AMD EPYC)"}, {"method": "rVV10", "program": "VASP 6.6.1", "values": {"formation energy": -0.903}}, {"method": "vdW-DF-cx", "program": "VASP 6.6.1", "values": {"formation energy": -0.908}}, {"method": "vdW-DF2", "program": "VASP 6.6.1", "values": {"formation energy": -0.794}}, {"method": "vdW-DF3-opt2", "program": "VASP 6.6.1", "values": {"formation energy": -0.938}}], "meta-GGAs": [{"method": "LAK", "program": "VASP 6.6.1", "values": {"formation energy": -0.948}}, {"method": "MS2", "program": "VASP 6.6.1", "values": {"formation energy": -0.891}}, {"method": "revTPSS", "program": "VASP 6.6.1", "notes": ["In our tests this functional took one or more elements, which it isn't run on, to energies that seem too low by over 0.1 eV per atom. A compound could do the same."], "values": {"formation energy": -0.774}}, {"method": "r²SCAN", "program": "our DFT code", "values": {"formation energy": -0.931, "cohesive energy": 3.68}, "vCPU_hours": 0.14, "longest_run": "Our DFT code, r²SCAN relaxation (24 atoms, 45 k-points, 8 steps): 37 s on 4 vCPUs (AMD EPYC)", "notes_on_the_results": {"notes": ["Its formation energy is from N₂ molecules, H₂ molecules, black As (space group Cmce, not its usual form) and O₂ molecules."]}}, {"method": "r²SCAN", "program": "VASP 6.6.1", "values": {"formation energy": -0.927, "cohesive energy": 3.66}, "notes_on_the_results": {"notes": ["Its formation energy is from N₂ molecules, H₂ molecules, black As (space group Cmce, not its usual form) and O₂ molecules."]}}, {"method": "r²SCAN+D3", "program": "our DFT code", "values": {"formation energy": -0.953}, "vCPU_hours": 0.13, "longest_run": "Our DFT code, r²SCAN+D3 relaxation (24 atoms, 45 k-points, 9 steps): 48 s on 4 vCPUs (AMD EPYC)"}, {"method": "r²SCAN+D4", "program": "our DFT code", "values": {"formation energy": -0.953}, "vCPU_hours": 0.14, "longest_run": "Our DFT code, r²SCAN+D4 relaxation (24 atoms, 45 k-points, 10 steps): 61 s on 4 vCPUs (AMD EPYC)"}, {"method": "r²SCAN+rVV10", "program": "our DFT code", "values": {"formation energy": -0.961, "cohesive energy": 3.73}, "vCPU_hours": 0.35, "longest_run": "Our DFT code, r²SCAN+rVV10 relaxation (24 atoms, 45 k-points, 10 steps): 50 s on 16 vCPUs (AMD EPYC)"}, {"method": "SCAN", "program": "VASP 6.6.1", "values": {"formation energy": -0.939}}], "hybrid functionals": [{"method": "B3LYP", "program": "our DFT code", "values": {"formation energy": -0.863}, "vCPU_hours": 0.99, "longest_run": "Our DFT code, B3LYP relaxation (24 atoms, 16 k-points, 14 steps): 2.1 min on 16 vCPUs (AMD EPYC)"}, {"method": "HSE06", "program": "our DFT code", "values": {"formation energy": -0.919}, "vCPU_hours": 0.8, "longest_run": "Our DFT code, HSE06 relaxation (24 atoms, 16 k-points, 12 steps): 1.8 min on 16 vCPUs (AMD EPYC)"}, {"method": "HSE06+D3", "program": "our DFT code", "values": {"formation energy": -0.944}, "vCPU_hours": 0.95, "longest_run": "Our DFT code, HSE06+D3 relaxation (24 atoms, 16 k-points, 9 steps): 1.9 min on 16 vCPUs (AMD EPYC)"}, {"method": "HSEsol", "program": "our DFT code", "values": {"formation energy": -0.994}, "vCPU_hours": 0.7, "longest_run": "Our DFT code, HSEsol relaxation (24 atoms, 16 k-points, 8 steps): 1.8 min on 16 vCPUs (Intel Xeon)"}, {"method": "PBE0", "program": "our DFT code", "values": {"formation energy": -0.919}, "vCPU_hours": 0.99, "longest_run": "Our DFT code, PBE0 relaxation (24 atoms, 16 k-points, 12 steps): 2.3 min on 16 vCPUs (AMD EPYC)"}, {"method": "r²SCAN0", "program": "our DFT code", "values": {"formation energy": -0.946}, "vCPU_hours": 0.79, "longest_run": "Our DFT code, r²SCAN0 relaxation (24 atoms, 16 k-points, 6 steps): 2.1 min on 16 vCPUs (AMD EPYC)"}, {"method": "r²SCANh", "program": "our DFT code", "values": {"formation energy": -0.937}, "vCPU_hours": 0.38, "longest_run": "Our DFT code, r²SCAN relaxation (24 atoms, 45 k-points, 8 steps): 37 s on 4 vCPUs (AMD EPYC)"}]}, "without_a_value": [{"methods": ["AM05 in VASP"], "why": "It ran, and gave no value of this that we count. Its report says: Elemental O couldn't be calculated in AM05, so there is no formation energy."}, {"methods": ["OFR2 in VASP"], "why": "Our set-up doesn't run it."}]}